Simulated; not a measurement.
{"film": "amorphous In–Ga oxide (In:Ga = 2:1)", "defect": "one added H", "series": "Added H atoms in amorphous In–Ga oxide (In:Ga = 2:1), from site to site", "method": "Plane-wave PAW DFT in our DFT code, at the one k-point (¼, ¼, ¼) and at the film's own fixed lattice. r²SCAN found the structures, with the middle of a smooth cutoff at 330 eV in the searches and then at 540 eV. HSE06, DD-PBE0 and HISS are single points at those structures, at 510 eV. DD-PBE0 has 1/ε∞ = 0.259 of exact exchange, by the film's calculated ε∞, and HISS is a double range-separated hybrid. An even number of electrons was relaxed without spin, and then tested for a lower magnetic state in r²SCAN, but in the hybrids only at saddles with a narrow gap. \"HSE06, relaxed\" is no single point, but has each structure converged again in HSE06. At each charge DFT relaxed starting structures about the site, and for a full shell that stayed there a learned potential proposed more. The lowest form at the site was taken, which needn't be the lowest in the cell. Where hops were searched, it then settled, step by step, into any lower minimum that it reaches with its electrons kept, either over less than 0.2 eV or, if that minimum is no hop away, by a way no higher than its lowest hop. Values are for the settled form unless they say otherwise. H was searched throughout one sphere, of radius 3.5 Å about an O, so its forms lie at different places. At +1 it's a hydroxyl. At −1 it was searched as H⁻ on metal, and separately as a hydroxyl beside two electrons that metals trap within 4.2 Å of the H, and a level takes the lower of those in each method unless it says otherwise. That second search mostly began by drawing two metals together as the O between them made way. It had no learned potential, hops or settling, so how fast its form arises is unknown, and charge 0 wasn't started from it. A formation energy has the Fermi level at the conduction edge, counts O from ½O₂ and H from ½H₂ at rest, and has Kumagai and Oba's correction for a charge's images. A level (q/q′) is the Fermi level at which those charges tie. Levels are counted from the same method's conduction edge in the perfect cell, with its atoms at rest, so a negative one is in the gap and a positive one in the band. That edge is at Γ, from a 2×2×2 mesh. Electrons that spread over more than a quarter of the atoms are the band's, and give no value. Atoms' shares and charges, lengths and harmonic wavenumbers are r²SCAN's. A free energy adds the ideal gas and three modes for each atom that comes or goes, and no other change in the film's vibrations or edges. To see whether the glass itself had relaxed, each full shell's form was undone, with any missing O put back in the best of up to 25 holes. A form one hop away wasn't, and may include such a gain. It's the end of one of the lowest few hops, and others may end lower. In, Ga and Zn count as bonded to O within 2.65, 2.35 and 2.5 Å, and to H within 2.45, 2.2 and 2.25. A bond to O is broken or made if it passes that by 0.15 Å on both sides. Coordinates are in Å from the O, the vacant site, the H or the middle of two H.", "film's_making": "The film is modelled by 8 cubic, periodic and stoichiometric cells of 180 atoms, with no surface and no hydrogen of their own. A learned potential cooled each from a melt, at 10 K/ps from 1,900 to 700 K, at no pressure. r²SCAN relaxed the cells to zero pressure, though a cube keeps a shear stress of about 1 GPa, and aged them: it put a vacancy (neutral, and +2) or a proton at each O, or a hydride beside each metal atom, relaxed, undid that and relaxed again, and kept any form that was over 0.04 eV lower with no O–O or metal–metal bond. A wider search can still find lower ones. A sputtered or ALD film isn't made so, and its structure may differ.", "known_errors": "At 34 sites r²SCAN's search was repeated with twice the effort and another seed. Of their 60 forms, 49 kept their energy within 0.05 eV. Seven came out lower, by up to 0.4 eV (about 30% of r²SCAN's gap), and four higher, by up to 0.75. Forms in five compositions were relaxed again in cells eight times as large, in r²SCAN at the lower cutoff and with no new search. Some bare vacancies then gave their electrons to the band, and fell by 0.4 to 1.5 eV (30% of r²SCAN's gap or more), so the small cell can hold forms that a film wouldn't. They were all three neutral ones whose filled level lay within 0.3 eV of the conduction edge, three of 13 from there to 0.7, and seven of nine at +1 within 0.6, but none of 13 deeper forms. With electrons kept at the defect, 39 levels moved by 0.05 eV (root mean square; 4% of that gap), and 81 formation energies by 0.06, but 20 others, in which more than five atoms move over 0.5 Å, by 0.18 (15%). At the same structures, 16 r²SCAN levels differed in VASP by 0.04 eV, and 40 formation energies by 0.07 (root mean squares; 3 and 5% of the gap). From each method's conduction edge, 29 levels lay on average 0.57 eV higher in r²SCAN than in the RPA with G₀W₀'s edge, and 0.40 higher in HSE06 (19 and 14% of G₀W₀'s gap). DD-PBE0's and HISS's differed from the RPA's by 2 and 5% of it (root mean squares), though their gaps are 17% wider. Those tests were made before the hydroxyl was searched at −1. With about twice the starts its energy stayed within 0.05 eV at 17 of 24 sites, fell at six, by up to 0.3 eV (about 25% of r²SCAN's gap), and rose at one, by 0.4. A site then also starts from the whole cell's other minima, which lowered about one in eight, by a median of 0.3 eV and up to 1.2. Others may be missed by as much. In cells eight times as large, 20 forms with two electrons trapped beside one H were relaxed again too. Five of the nine whose filled level lay over r²SCAN's conduction edge or within 0.3 eV of it gave them to the band, but none of 11 deeper ones. With their electrons kept, their levels moved by 0.05 eV (root mean square; 3% of r²SCAN's gap). With the hydroxyl, 13 r²SCAN levels differed in VASP by 0.02 eV (2% of the gap), and 11 lay on average 0.57 eV over the RPA's, HSE06's 0.36 over, DD-PBE0's 0.04 under and HISS's 0.06 over (19, 12, 1 and 2% of G₀W₀'s gap). The correction for images puts its whole charge at the H, which by a model of two point charges lowers its level by about 0.02 eV.", "lab_check": "We found no measured thermodynamic level or formation energy of this defect in an amorphous film, so those and their trends with composition are unchecked. r²SCAN and HSE06 make H a shallow donor in crystalline ZnO, In₂O₃ and β-Ga₂O₃, as H or muonium is observed to be, while DD-PBE0 and HISS put its (+1/−1) level 0.3 eV under β-Ga₂O₃'s conduction edge. In dense amorphous InGaZnO₄ each method makes the lowest H⁺ stabler than the lowest H⁻ up to the conduction edge, in all eight cells, and in HSE06 no neutral atom was stable at any of 58 sites, as measured carriers and muons imply. A hydroxyl beside two trapped electrons, which was searched after that check, is stabler than the cell's lowest H⁺ at the edge in one of them in DD-PBE0 and HISS, and in none in r²SCAN or HSE06. With no bar set, H⁻'s filled level there (at the 50 or so sites where it stood out from the valence band) was on average 27% shallower in HSE06 than a measured state that grows with H but may be OH's, and 3 to 6% deeper in HISS and DD-PBE0. Five of hydrogen's harmonic wavenumbers in crystalline ZnO and In₂O₃ were 5.3% from measured ones in r²SCAN (root mean square, with the stretches' anharmonicity taken out), which just misses our bar of 5%. HSE06's gap of amorphous InGaZnO₄ is 21% under measured ones, and DD-PBE0's and HISS's are 8 to 9% over.", "cell": {"atoms": "In48 Ga24 O108", "side_Å": 13.28, "film's_density_g/cm³": 6.44}, "site": "cell 6, site 120, an O that was chosen at random, apart from its cell's others", "cell's_gap_eV": {"r²SCAN": 1.55, "HSE06": 2.56, "DD-PBE0": 3.34, "HISS": 3.52, "HSE06, relaxed": 2.62}, "calculated_static_permittivity_in_the_correction": 14.8, "charges": [{"charge": "+1", "starting_structures": "58, of which 14 went to another place or bonding", "hydrogen_is": "a hydroxyl", "hydrogen": [{"nearest_O_Å": 0.992, "next_O_Å": 1.8, "between_those_O_Å": 2.77, "nearest_O's_metals": "In at 2.09 Å (5 O), In at 2.14 Å (6 O), In at 2.55 Å (6 O)", "Bader_charge_e": 0.62}], "from_the_chosen_site_Å": 3.25, "film's_change": {"furthest_move": "O by 0.34 Å"}, "atoms_within_3.5_Å_xyz": "H 0.00 0.00 0.00; O 0.36 0.68 0.63; O -0.81 -1.39 -0.80; In -0.20 -0.13 2.48; In 2.30 1.02 -0.22; O 1.48 0.12 -2.07; O -1.97 1.67 -0.57; In -2.67 -0.57 -0.40; O -2.22 -0.85 1.71; In -0.41 -0.79 -2.82; In -0.55 3.00 0.13; O 1.14 2.60 -1.26; O 3.11 -0.74 0.48; O 0.05 -2.21 2.41", "H's_wavenumbers_cm⁻¹": [3223, 1162, 915], "formation_energy_eV": {"r²SCAN": -1.14, "HSE06": -0.95, "DD-PBE0": -0.61, "HISS": -0.55, "HSE06, relaxed": -0.92}, "of_which_the_images'_correction_in_r²SCAN_eV": 0.09, "to_add_for_a_free_energy_eV": {"for its H, against 0.05 bar of H₂": {"100 °C": 0.45, "250 °C": 0.57}}}, {"charge": "0", "searched_without": "any start from the hydroxyl beside trapped electrons, which with one electron may be a form too, and the lowest", "starting_structures": "2, of which 2 gave electrons to the conduction band", "no_form": "r²SCAN found none here, and the hybrids weren't tried."}, {"charge": "−1", "searched_as": "H⁻ on metal", "starting_structures": "45, of which 8 went to another place or bonding and 4 gave electrons to the conduction band", "hydrogen_is": "H on metal", "hydrogen": [{"nearest_O_Å": 2.4, "its_metals": "In at 1.84 Å (5 O), In at 1.98 Å (5 O)", "Bader_charge_e": -0.43}], "from_the_chosen_site_Å": 4.89, "film's_change": {"furthest_move": "O by 1.33 Å", "move_over_0.5_Å": "4 O", "bonds_broken": "1 In–O and 1 Ga–O", "bonds_made": "1 In–O and 2 Ga–O"}, "atoms_within_3.5_Å_xyz": "H 0.00 0.00 0.00; In -0.37 1.16 -1.39; In 1.72 -0.96 -0.26; O 1.66 -0.04 1.73; O 1.42 -0.02 -2.21; O -2.32 0.30 -1.24; Ga 1.58 1.76 1.20; O 0.40 -2.72 -0.55; O 1.28 2.46 -0.61; O -0.05 2.19 2.04; O -2.33 -2.18 0.79; O 3.34 0.79 -0.19; In -0.76 -2.80 1.91; O -1.60 2.97 -0.84", "H's_wavenumbers_cm⁻¹": [1440, 1010, 657], "highest_filled_Kohn–Sham_level_with_over_8%_on_H,_where_near_or_over_the_valence_edge_eV": {"r²SCAN": -1.24, "HSE06": -2.09, "DD-PBE0": -2.85, "HISS": -2.91, "HSE06, relaxed": -2.12}, "formation_energy_eV": {"r²SCAN": 0.9, "HSE06": 0.68, "DD-PBE0": 0.33, "HISS": 0.15, "HSE06, relaxed": 0.64}, "of_which_the_images'_correction_in_r²SCAN_eV": 0.08, "to_add_for_a_free_energy_eV": {"for its H, against 0.05 bar of H₂": {"100 °C": 0.31}}}, {"charge": "−1", "searched_as": "a hydroxyl beside two trapped electrons", "starting_structures": "100, of which 57 gave electrons to the conduction band, 9 went to another place or bonding and 9 trapped their charge elsewhere in the film, but the structure given came from a search of the whole cell, whose runs are in that one's record", "hydrogen_is": "a hydroxyl", "hydrogen": [{"nearest_O_Å": 0.971, "next_O_Å": 2.02, "between_those_O_Å": 2.84, "nearest_O's_metals": "In at 2.16 Å (5 O), In at 2.21 Å (6 O)", "Bader_charge_e": 0.6}], "trapped_electrons": {"of_the_highest_filled_level": "In with 3 O has 23% (and gains 0.69 e), In with 4 O has 13% (and gains 0.31 e)", "closest_of_those_metals": "In–In at 2.83 Å, against 3.46 in the perfect film"}, "from_the_chosen_site_Å": 3.49, "film's_change": {"furthest_move": "O by 1.32 Å", "move_over_0.5_Å": "10 O, 1 In and 1 Ga", "bonds_broken": "4 In–O and 3 Ga–O", "bonds_made": "4 In–O and 1 Ga–O"}, "atoms_within_3.5_Å_xyz": "H 0.00 0.00 0.00; O 0.39 -0.86 0.24; O 0.40 1.98 0.09; In 1.78 -0.87 1.96; In -0.44 -2.85 0.15; Ga 2.09 1.87 -0.72; O 2.86 0.21 -0.82; In 1.73 -1.06 -2.18; In 0.50 2.06 2.28; In -0.12 0.90 -3.04; O -0.04 0.28 3.30; O -2.15 -2.42 -0.91; O 2.39 1.13 2.13; O -2.78 0.62 1.98; O 1.13 -2.87 1.64", "H's_wavenumbers_cm⁻¹": [3612, 865, 642], "trapped_electrons'_Kohn–Sham_level_eV": {"r²SCAN": -0.34, "HSE06": -0.89, "DD-PBE0": -1.6, "HISS": -1.39, "HSE06, relaxed": -1.04}, "formation_energy_eV": {"r²SCAN": 0.23, "HSE06": -0.07, "DD-PBE0": -0.42, "HISS": -0.56, "HSE06, relaxed": -0.12}, "of_which_the_images'_correction_in_r²SCAN_eV": 0.04}], "level_(+1/−1)_from_the_conduction_edge_eV": {"r²SCAN": 0.69, "HSE06": 0.44, "DD-PBE0": 0.1, "HISS": -0.01, "HSE06, relaxed": 0.4}, "that_level_with_each_form_at_−1_eV": {"searched as H⁻ on metal": {"r²SCAN": 1.02, "HSE06": 0.82, "DD-PBE0": 0.47, "HISS": 0.35, "HSE06, relaxed": 0.78}, "searched as a hydroxyl beside two trapped electrons": {"r²SCAN": 0.69, "HSE06": 0.44, "DD-PBE0": 0.1, "HISS": -0.01, "HSE06, relaxed": 0.4}}, "stable_charge_at_the_conduction_edge,_before_any_hop": {"r²SCAN": "+1", "HSE06": "+1", "DD-PBE0": "+1", "HISS": "−1", "HSE06, relaxed": "+1"}, "those_methods_agree_on_it": false, "repeats": [{"method": "r²SCAN in VASP 6.6.1, with its usual PAW potentials (In_d, Ga_d, Zn, O and H), at 600 eV and at the same k-point and structures. Where a filled level lies within 0.5 eV of the conduction edge, the lower of a singlet and a triplet is taken. A charged cell's PBEsol start warns of BRMIX, as it begins from neutral atoms. The gases, the alignment, the gap and the edge are VASP's own, the last two from a run at Γ alone.", "cell's_gap_eV": 1.54, "formation_energy_by_charge,_with_the_first_form_at_−1_eV": {"+1": -1.15, "−1": 0.91}, "level_(+1/−1)_with_the_first_form_at_−1,_from_the_conduction_edge_eV": 1.03}], "notes": ["In the first form at −1, it settled outside the places or the bonding that were searched, and the values are for where it went.", "In the first form at −1, the film doesn't go back once the defect is undone, but in r²SCAN stays 0.12 eV over where it began.", "In the second form at −1, the film doesn't go back once the defect is undone, but in r²SCAN stays 0.25 eV over where it began."], "note_on_the_runs": "A run of rough relaxations has up to four, with the time of all and the steps of the longest.", "run_times": ["rough r²SCAN relaxations of a search, in our DFT code, 34 runs (180 to 181 atoms): 51 to 686 s each on 8 vCPUs (AMD EPYC, Intel Xeon).", "relaxations with a learned potential, and not DFT, 2 runs (181 atoms): 7 to 8 s each on one shared H100.", "r²SCAN relaxation and single point, in our DFT code, 6 runs (180 to 181 atoms): 166 to 485 s each on 8 vCPUs (AMD EPYC, AMD EPYC 9755).", "single points in HSE06, DD-PBE0, HISS, with the search for lower states, in our DFT code, 3 runs (180 to 181 atoms): 38 to 40 s each on one H200.", "HSE06 relaxation and single point, in our DFT code, 3 runs (180 to 181 atoms): 20 to 28 s each on one H200.", "r²SCAN force constants by finite differences, in our DFT code, 3 runs (181 atoms): 173 to 651 s each on 8 vCPUs (AMD EPYC, AMD EPYC 9755, Intel Xeon).", "the molecule H₂ in each method, in our DFT code (2 atoms): 61 s on one H200.", "rough r²SCAN relaxations of a search, in our DFT code, 27 runs (180 to 181 atoms): 280 to 2,701 s each on 4 vCPUs (AMD EPYC, AMD EPYC 9755, Intel Xeon).", "single points in HSE06, DD-PBE0, HISS, with the search for lower states, in our DFT code (181 atoms): 41 s on one H100.", "HSE06 relaxation and single point, in our DFT code (181 atoms): 26 s on one H100.", "single points in r²SCAN, HSE06, DD-PBE0, HISS, with the search for lower states, in our DFT code (180 atoms): 132 s on one H200.", "single points in HSE06, with the search for lower states, in our DFT code (180 atoms): 38 s on one H200."]}